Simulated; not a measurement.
{"series": "on β-Si₃N₄(0001) with 6.0 NH₂ and 6.0 NH per nm²: first M(NMe₂)₄ binds at N–H and loses NMe₂ as HNMe₂; and in this step NH₃ replaces the grafted group's NMe₂ with NH₂, releasing HNMe₂", "what_changes": "the central atom M", "about": "These values are gathered from the members' own records, and the series may have further members that aren't given here. A pair of members is compared in the methods that have both. The methods disagree on it if two put it in opposite orders, each by more than any stated margin, and it's otherwise too close to tell if one is within that margin. Signs are counted likewise. A percentage is null where the mean size is within the margin. Agreement between methods doesn't show that they're right.", "quantities": [{"quantity": "the barrier from the lowest earlier minimum on the surface to the saddle, in eV", "methods_and_checks": [{"for": ["Hf"], "about": "Plane-wave PAW DFT on slabs in the DFT code, with no zero-point terms. A learned potential proposed the structures, r²SCAN+rVV10 converged them, and any other method is a single point on those. This sort of step missed our check against measurements. Against 4 measured apparent activation energies, of silanes with silica's OH and of water with Al–CH₃, with zero-point terms added, r²SCAN+rVV10 was off by 0.27 eV on average (31% of their mean size), and too low in 2. On the same structures the error was 0.26 eV (30%) in HSE06-D3(BJ), 0.28 eV (33%) in rev-vdW-DF2, 0.48 eV (56%) in RPBE. Of 5 differences over 0.3 eV between those cases, r²SCAN+rVV10 had the right sign in 3, and was off by 0.45 eV (55%) on average. One reference was measured in supercritical CO₂, and one is our slope through two measured rates. No barrier of a metal precursor, or on a nitride, was checked. As a rough test of energies, one molecule's ligand exchanges in r²SCAN+rVV10 released this share of a whole cycle's measured heat, which includes the film's condensation: 72% for Al₂O₃. RPBE has no dispersion term, so can put a state that dispersion binds, as it does a large adsorbed molecule, far too high. The methods' agreement is therefore also counted without it."}, {"for": ["Ti", "Zr"], "about": "Plane-wave PAW DFT on slabs in the DFT code, with no zero-point terms. A learned potential proposed the structures, r²SCAN+rVV10 converged them, and any other method is a single point on those. This sort of step missed our check against measurements. Against 4 measured apparent activation energies, of silanes with silica's OH and of water with Al–CH₃, with zero-point terms added, r²SCAN+rVV10 was off by 0.27 eV on average (31% of their mean size), and too low in 2. On the same structures the error was 0.26 eV (30%) in HSE06-D3(BJ), 0.28 eV (33%) in rev-vdW-DF2, 0.48 eV (56%) in RPBE. Of 5 differences over 0.3 eV between those cases, r²SCAN+rVV10 had the right sign in 3, and was off by 0.45 eV (55%) on average. One reference was measured in supercritical CO₂, and one is our slope through two measured rates. No barrier of a metal precursor, or on a nitride, was checked. As a rough test of energies, one molecule's ligand exchanges in r²SCAN+rVV10 released this share of a whole cycle's measured heat, which includes the film's condensation: 72% for Al₂O₃. RPBE has no dispersion term, so can put a state that dispersion binds, as it does a large adsorbed molecule, far too high. The methods' agreement is therefore also counted without it. A value “on a cluster” is a hybrid's on the slab, corrected to the named method on a cluster that is cut from it, and so isn't independent of that hybrid's."}], "members": [{"member": "Hf", "r²SCAN+rVV10": 0.93, "HSE06-D3(BJ)": 0.92, "rev-vdW-DF2": 0.88, "RPBE": 0.79, "ωB97M-V": 1.03}, {"member": "Ti", "note": "Its own record lists a doubt.", "r²SCAN+rVV10": 0.85, "CCSD(T) on a cluster": 0.98, "HSE06-D3(BJ)": 0.81, "rev-vdW-DF2": 0.79, "RPBE": 0.78, "ωB97M-V": 0.94}, {"member": "Zr", "r²SCAN+rVV10": 0.87, "CCSD(T) on a cluster": 0.98, "HSE06-D3(BJ)": 0.88, "rev-vdW-DF2": 0.83, "RPBE": 0.75, "ωB97M-V": 0.98}], "agreement": {"margin": 0.03, "all methods but RPBE and CCSD(T) on a cluster": {"on_each_member's_sign": {"agree": 3, "disagree": 0}, "on_each_pair's_order": {"agree": 2, "disagree": 0, "too_close_to_tell": 1}}, "all methods": {"on_each_member's_sign": {"agree": 3, "disagree": 0}, "on_each_pair's_order": {"agree": 1, "disagree": 0, "too_close_to_tell": 2}}, "HSE06-D3(BJ) against r²SCAN+rVV10": {"on_each_member's_sign": {"agree": 3, "disagree": 0}, "on_each_pair's_order": {"agree": 2, "disagree": 0, "too_close_to_tell": 1}, "mean_difference": -0.0133, "mean_absolute_difference_as_percent_of_the_mean_size": 2.3, "mean_absolute_difference_in_changes_between_members_as_percent_of_their_mean_size": 62.5}, "rev-vdW-DF2 against r²SCAN+rVV10": {"on_each_member's_sign": {"agree": 3, "disagree": 0}, "on_each_pair's_order": {"agree": 2, "disagree": 0, "too_close_to_tell": 1}, "mean_difference": -0.05, "mean_absolute_difference_as_percent_of_the_mean_size": 5.7, "mean_absolute_difference_in_changes_between_members_as_percent_of_their_mean_size": 25.0}, "ωB97M-V against r²SCAN+rVV10": {"on_each_member's_sign": {"agree": 3, "disagree": 0}, "on_each_pair's_order": {"agree": 2, "disagree": 0, "too_close_to_tell": 1}, "mean_difference": 0.1, "mean_absolute_difference_as_percent_of_the_mean_size": 11.3, "mean_absolute_difference_in_changes_between_members_as_percent_of_their_mean_size": 25.0}, "RPBE against r²SCAN+rVV10": {"on_each_member's_sign": {"agree": 3, "disagree": 0}, "on_each_pair's_order": {"agree": 1, "disagree": 0, "too_close_to_tell": 2}, "mean_difference": -0.11, "mean_absolute_difference_as_percent_of_the_mean_size": 12.5, "mean_absolute_difference_in_changes_between_members_as_percent_of_their_mean_size": 87.5}, "CCSD(T) on a cluster against r²SCAN+rVV10": {"on_each_member's_sign": {"agree": 2, "disagree": 0}, "on_each_pair's_order": {"agree": 0, "disagree": 0, "too_close_to_tell": 1}, "mean_difference": 0.12, "mean_absolute_difference_as_percent_of_the_mean_size": 14.0, "mean_absolute_difference_in_changes_between_members_as_percent_of_their_mean_size": null}}}, {"quantity": "the largest rise on the whole way from the reactants to the products, any desorption included, in eV", "methods_and_checks": [{"for": ["Hf"], "about": "Plane-wave PAW DFT on slabs in the DFT code, with no zero-point terms. A learned potential proposed the structures, r²SCAN+rVV10 converged them, and any other method is a single point on those. This sort of step missed our check against measurements. Against 4 measured apparent activation energies, of silanes with silica's OH and of water with Al–CH₃, with zero-point terms added, r²SCAN+rVV10 was off by 0.27 eV on average (31% of their mean size), and too low in 2. On the same structures the error was 0.26 eV (30%) in HSE06-D3(BJ), 0.28 eV (33%) in rev-vdW-DF2, 0.48 eV (56%) in RPBE. Of 5 differences over 0.3 eV between those cases, r²SCAN+rVV10 had the right sign in 3, and was off by 0.45 eV (55%) on average. One reference was measured in supercritical CO₂, and one is our slope through two measured rates. No barrier of a metal precursor, or on a nitride, was checked. As a rough test of energies, one molecule's ligand exchanges in r²SCAN+rVV10 released this share of a whole cycle's measured heat, which includes the film's condensation: 72% for Al₂O₃. RPBE has no dispersion term, so can put a state that dispersion binds, as it does a large adsorbed molecule, far too high. The methods' agreement is therefore also counted without it."}, {"for": ["Ti", "Zr"], "about": "Plane-wave PAW DFT on slabs in the DFT code, with no zero-point terms. A learned potential proposed the structures, r²SCAN+rVV10 converged them, and any other method is a single point on those. This sort of step missed our check against measurements. Against 4 measured apparent activation energies, of silanes with silica's OH and of water with Al–CH₃, with zero-point terms added, r²SCAN+rVV10 was off by 0.27 eV on average (31% of their mean size), and too low in 2. On the same structures the error was 0.26 eV (30%) in HSE06-D3(BJ), 0.28 eV (33%) in rev-vdW-DF2, 0.48 eV (56%) in RPBE. Of 5 differences over 0.3 eV between those cases, r²SCAN+rVV10 had the right sign in 3, and was off by 0.45 eV (55%) on average. One reference was measured in supercritical CO₂, and one is our slope through two measured rates. No barrier of a metal precursor, or on a nitride, was checked. As a rough test of energies, one molecule's ligand exchanges in r²SCAN+rVV10 released this share of a whole cycle's measured heat, which includes the film's condensation: 72% for Al₂O₃. RPBE has no dispersion term, so can put a state that dispersion binds, as it does a large adsorbed molecule, far too high. The methods' agreement is therefore also counted without it. A value “on a cluster” is a hybrid's on the slab, corrected to the named method on a cluster that is cut from it, and so isn't independent of that hybrid's."}], "members": [{"member": "Hf", "r²SCAN+rVV10": 0.93, "HSE06-D3(BJ)": 0.92, "rev-vdW-DF2": 0.88, "RPBE": 0.79, "ωB97M-V": 1.03}, {"member": "Ti", "note": "Its own record lists a doubt.", "r²SCAN+rVV10": 0.85, "CCSD(T) on a cluster": 0.98, "HSE06-D3(BJ)": 0.81, "rev-vdW-DF2": 0.79, "RPBE": 1.01, "ωB97M-V": 0.94}, {"member": "Zr", "r²SCAN+rVV10": 0.87, "CCSD(T) on a cluster": 0.98, "HSE06-D3(BJ)": 0.88, "rev-vdW-DF2": 0.83, "RPBE": 0.75, "ωB97M-V": 0.98}], "agreement": {"margin": 0.03, "all methods but RPBE and CCSD(T) on a cluster": {"on_each_member's_sign": {"agree": 3, "disagree": 0}, "on_each_pair's_order": {"agree": 2, "disagree": 0, "too_close_to_tell": 1}}, "all methods": {"on_each_member's_sign": {"agree": 3, "disagree": 0}, "on_each_pair's_order": {"agree": 1, "disagree": 2}}, "HSE06-D3(BJ) against r²SCAN+rVV10": {"on_each_member's_sign": {"agree": 3, "disagree": 0}, "on_each_pair's_order": {"agree": 2, "disagree": 0, "too_close_to_tell": 1}, "mean_difference": -0.0133, "mean_absolute_difference_as_percent_of_the_mean_size": 2.3, "mean_absolute_difference_in_changes_between_members_as_percent_of_their_mean_size": 62.5}, "rev-vdW-DF2 against r²SCAN+rVV10": {"on_each_member's_sign": {"agree": 3, "disagree": 0}, "on_each_pair's_order": {"agree": 2, "disagree": 0, "too_close_to_tell": 1}, "mean_difference": -0.05, "mean_absolute_difference_as_percent_of_the_mean_size": 5.7, "mean_absolute_difference_in_changes_between_members_as_percent_of_their_mean_size": 25.0}, "ωB97M-V against r²SCAN+rVV10": {"on_each_member's_sign": {"agree": 3, "disagree": 0}, "on_each_pair's_order": {"agree": 2, "disagree": 0, "too_close_to_tell": 1}, "mean_difference": 0.1, "mean_absolute_difference_as_percent_of_the_mean_size": 11.3, "mean_absolute_difference_in_changes_between_members_as_percent_of_their_mean_size": 25.0}, "RPBE against r²SCAN+rVV10": {"on_each_member's_sign": {"agree": 3, "disagree": 0}, "on_each_pair's_order": {"agree": 1, "disagree": 1, "too_close_to_tell": 1}, "mean_difference": -0.0333, "mean_absolute_difference_as_percent_of_the_mean_size": 15.8, "mean_absolute_difference_in_changes_between_members_as_percent_of_their_mean_size": 375.0}, "CCSD(T) on a cluster against r²SCAN+rVV10": {"on_each_member's_sign": {"agree": 2, "disagree": 0}, "on_each_pair's_order": {"agree": 0, "disagree": 0, "too_close_to_tell": 1}, "mean_difference": 0.12, "mean_absolute_difference_as_percent_of_the_mean_size": 14.0, "mean_absolute_difference_in_changes_between_members_as_percent_of_their_mean_size": null}}}, {"quantity": "the saddle's energy from the gas, in eV", "methods_and_checks": [{"for": ["Hf"], "about": "Plane-wave PAW DFT on slabs in the DFT code, with no zero-point terms. A learned potential proposed the structures, r²SCAN+rVV10 converged them, and any other method is a single point on those. This sort of step missed our check against measurements. Against 4 measured apparent activation energies, of silanes with silica's OH and of water with Al–CH₃, with zero-point terms added, r²SCAN+rVV10 was off by 0.27 eV on average (31% of their mean size), and too low in 2. On the same structures the error was 0.26 eV (30%) in HSE06-D3(BJ), 0.28 eV (33%) in rev-vdW-DF2, 0.48 eV (56%) in RPBE. Of 5 differences over 0.3 eV between those cases, r²SCAN+rVV10 had the right sign in 3, and was off by 0.45 eV (55%) on average. One reference was measured in supercritical CO₂, and one is our slope through two measured rates. No barrier of a metal precursor, or on a nitride, was checked. As a rough test of energies, one molecule's ligand exchanges in r²SCAN+rVV10 released this share of a whole cycle's measured heat, which includes the film's condensation: 72% for Al₂O₃. RPBE has no dispersion term, so can put a state that dispersion binds, as it does a large adsorbed molecule, far too high. The methods' agreement is therefore also counted without it."}, {"for": ["Ti", "Zr"], "about": "Plane-wave PAW DFT on slabs in the DFT code, with no zero-point terms. A learned potential proposed the structures, r²SCAN+rVV10 converged them, and any other method is a single point on those. This sort of step missed our check against measurements. Against 4 measured apparent activation energies, of silanes with silica's OH and of water with Al–CH₃, with zero-point terms added, r²SCAN+rVV10 was off by 0.27 eV on average (31% of their mean size), and too low in 2. On the same structures the error was 0.26 eV (30%) in HSE06-D3(BJ), 0.28 eV (33%) in rev-vdW-DF2, 0.48 eV (56%) in RPBE. Of 5 differences over 0.3 eV between those cases, r²SCAN+rVV10 had the right sign in 3, and was off by 0.45 eV (55%) on average. One reference was measured in supercritical CO₂, and one is our slope through two measured rates. No barrier of a metal precursor, or on a nitride, was checked. As a rough test of energies, one molecule's ligand exchanges in r²SCAN+rVV10 released this share of a whole cycle's measured heat, which includes the film's condensation: 72% for Al₂O₃. RPBE has no dispersion term, so can put a state that dispersion binds, as it does a large adsorbed molecule, far too high. The methods' agreement is therefore also counted without it. A value “on a cluster” is a hybrid's on the slab, corrected to the named method on a cluster that is cut from it, and so isn't independent of that hybrid's."}], "members": [{"member": "Hf", "r²SCAN+rVV10": 0.19, "HSE06-D3(BJ)": 0.19, "rev-vdW-DF2": 0.22, "RPBE": 0.49, "ωB97M-V": 0.35}, {"member": "Ti", "note": "Its own record lists a doubt.", "r²SCAN+rVV10": 0.42, "CCSD(T) on a cluster": 0.59, "HSE06-D3(BJ)": 0.47, "rev-vdW-DF2": 0.47, "RPBE": 1.01, "ωB97M-V": 0.59}, {"member": "Zr", "r²SCAN+rVV10": 0.17, "CCSD(T) on a cluster": 0.35, "HSE06-D3(BJ)": 0.17, "rev-vdW-DF2": 0.2, "RPBE": 0.42, "ωB97M-V": 0.33}], "agreement": {"margin": 0.03, "all methods but RPBE and CCSD(T) on a cluster": {"on_each_member's_sign": {"agree": 3, "disagree": 0}, "on_each_pair's_order": {"agree": 2, "disagree": 0, "too_close_to_tell": 1}}, "all methods": {"on_each_member's_sign": {"agree": 3, "disagree": 0}, "on_each_pair's_order": {"agree": 2, "disagree": 0, "too_close_to_tell": 1}}, "HSE06-D3(BJ) against r²SCAN+rVV10": {"on_each_member's_sign": {"agree": 3, "disagree": 0}, "on_each_pair's_order": {"agree": 2, "disagree": 0, "too_close_to_tell": 1}, "mean_difference": 0.0167, "mean_absolute_difference_as_percent_of_the_mean_size": 6.4, "mean_absolute_difference_in_changes_between_members_as_percent_of_their_mean_size": 20.0}, "rev-vdW-DF2 against r²SCAN+rVV10": {"on_each_member's_sign": {"agree": 3, "disagree": 0}, "on_each_pair's_order": {"agree": 2, "disagree": 0, "too_close_to_tell": 1}, "mean_difference": 0.0367, "mean_absolute_difference_as_percent_of_the_mean_size": 14.1, "mean_absolute_difference_in_changes_between_members_as_percent_of_their_mean_size": 8.0}, "ωB97M-V against r²SCAN+rVV10": {"on_each_member's_sign": {"agree": 3, "disagree": 0}, "on_each_pair's_order": {"agree": 2, "disagree": 0, "too_close_to_tell": 1}, "mean_difference": 0.163, "mean_absolute_difference_as_percent_of_the_mean_size": 62.8, "mean_absolute_difference_in_changes_between_members_as_percent_of_their_mean_size": 4.0}, "RPBE against r²SCAN+rVV10": {"on_each_member's_sign": {"agree": 3, "disagree": 0}, "on_each_pair's_order": {"agree": 2, "disagree": 0, "too_close_to_tell": 1}, "mean_difference": 0.38, "mean_absolute_difference_as_percent_of_the_mean_size": 146.2, "mean_absolute_difference_in_changes_between_members_as_percent_of_their_mean_size": 136.0}, "CCSD(T) on a cluster against r²SCAN+rVV10": {"on_each_member's_sign": {"agree": 2, "disagree": 0}, "on_each_pair's_order": {"agree": 1, "disagree": 0}, "mean_difference": 0.175, "mean_absolute_difference_as_percent_of_the_mean_size": 59.3, "mean_absolute_difference_in_changes_between_members_as_percent_of_their_mean_size": 4.0}}}, {"quantity": "the adsorption energy, in eV", "methods_and_checks": [{"for": ["Hf"], "about": "Plane-wave PAW DFT on slabs in the DFT code, with no zero-point terms. A learned potential proposed the structures, r²SCAN+rVV10 converged them, and any other method is a single point on those. This sort of step missed our check against measurements. Against 4 measured apparent activation energies, of silanes with silica's OH and of water with Al–CH₃, with zero-point terms added, r²SCAN+rVV10 was off by 0.27 eV on average (31% of their mean size), and too low in 2. On the same structures the error was 0.26 eV (30%) in HSE06-D3(BJ), 0.28 eV (33%) in rev-vdW-DF2, 0.48 eV (56%) in RPBE. Of 5 differences over 0.3 eV between those cases, r²SCAN+rVV10 had the right sign in 3, and was off by 0.45 eV (55%) on average. One reference was measured in supercritical CO₂, and one is our slope through two measured rates. No barrier of a metal precursor, or on a nitride, was checked. As a rough test of energies, one molecule's ligand exchanges in r²SCAN+rVV10 released this share of a whole cycle's measured heat, which includes the film's condensation: 72% for Al₂O₃. RPBE has no dispersion term, so can put a state that dispersion binds, as it does a large adsorbed molecule, far too high. The methods' agreement is therefore also counted without it."}, {"for": ["Ti", "Zr"], "about": "Plane-wave PAW DFT on slabs in the DFT code, with no zero-point terms. A learned potential proposed the structures, r²SCAN+rVV10 converged them, and any other method is a single point on those. This sort of step missed our check against measurements. Against 4 measured apparent activation energies, of silanes with silica's OH and of water with Al–CH₃, with zero-point terms added, r²SCAN+rVV10 was off by 0.27 eV on average (31% of their mean size), and too low in 2. On the same structures the error was 0.26 eV (30%) in HSE06-D3(BJ), 0.28 eV (33%) in rev-vdW-DF2, 0.48 eV (56%) in RPBE. Of 5 differences over 0.3 eV between those cases, r²SCAN+rVV10 had the right sign in 3, and was off by 0.45 eV (55%) on average. One reference was measured in supercritical CO₂, and one is our slope through two measured rates. No barrier of a metal precursor, or on a nitride, was checked. As a rough test of energies, one molecule's ligand exchanges in r²SCAN+rVV10 released this share of a whole cycle's measured heat, which includes the film's condensation: 72% for Al₂O₃. RPBE has no dispersion term, so can put a state that dispersion binds, as it does a large adsorbed molecule, far too high. The methods' agreement is therefore also counted without it. A value “on a cluster” is a hybrid's on the slab, corrected to the named method on a cluster that is cut from it, and so isn't independent of that hybrid's."}], "members": [{"member": "Hf", "note": "In its adsorbed state a bond of the surface's own has already changed.", "r²SCAN+rVV10": -0.74, "HSE06-D3(BJ)": -0.73, "rev-vdW-DF2": -0.66, "RPBE": -0.3, "ωB97M-V": -0.68}, {"member": "Ti", "note": "Its own record lists a doubt.", "r²SCAN+rVV10": -0.43, "CCSD(T) on a cluster": -0.39, "HSE06-D3(BJ)": -0.34, "rev-vdW-DF2": -0.33, "RPBE": 0.23, "ωB97M-V": -0.34}, {"member": "Zr", "note": "In its adsorbed state a bond of the surface's own has already changed.", "r²SCAN+rVV10": -0.7, "CCSD(T) on a cluster": -0.63, "HSE06-D3(BJ)": -0.7, "rev-vdW-DF2": -0.63, "RPBE": -0.32, "ωB97M-V": -0.65}], "agreement": {"margin": 0.03, "all methods but RPBE and CCSD(T) on a cluster": {"on_each_member's_sign": {"agree": 3, "disagree": 0}, "on_each_pair's_order": {"agree": 2, "disagree": 0, "too_close_to_tell": 1}}, "all methods": {"on_each_member's_sign": {"agree": 2, "disagree": 1}, "on_each_pair's_order": {"agree": 2, "disagree": 0, "too_close_to_tell": 1}}, "HSE06-D3(BJ) against r²SCAN+rVV10": {"on_each_member's_sign": {"agree": 3, "disagree": 0}, "on_each_pair's_order": {"agree": 2, "disagree": 0, "too_close_to_tell": 1}, "mean_difference": 0.0333, "mean_absolute_difference_as_percent_of_the_mean_size": 5.3, "mean_absolute_difference_in_changes_between_members_as_percent_of_their_mean_size": 29.0}, "rev-vdW-DF2 against r²SCAN+rVV10": {"on_each_member's_sign": {"agree": 3, "disagree": 0}, "on_each_pair's_order": {"agree": 2, "disagree": 0, "too_close_to_tell": 1}, "mean_difference": 0.0833, "mean_absolute_difference_as_percent_of_the_mean_size": 13.4, "mean_absolute_difference_in_changes_between_members_as_percent_of_their_mean_size": 9.7}, "ωB97M-V against r²SCAN+rVV10": {"on_each_member's_sign": {"agree": 3, "disagree": 0}, "on_each_pair's_order": {"agree": 2, "disagree": 0, "too_close_to_tell": 1}, "mean_difference": 0.0667, "mean_absolute_difference_as_percent_of_the_mean_size": 10.7, "mean_absolute_difference_in_changes_between_members_as_percent_of_their_mean_size": 12.9}, "RPBE against r²SCAN+rVV10": {"on_each_member's_sign": {"agree": 2, "disagree": 1}, "on_each_pair's_order": {"agree": 2, "disagree": 0, "too_close_to_tell": 1}, "mean_difference": 0.493, "mean_absolute_difference_as_percent_of_the_mean_size": 79.1, "mean_absolute_difference_in_changes_between_members_as_percent_of_their_mean_size": 90.3}, "CCSD(T) on a cluster against r²SCAN+rVV10": {"on_each_member's_sign": {"agree": 2, "disagree": 0}, "on_each_pair's_order": {"agree": 1, "disagree": 0}, "mean_difference": 0.055, "mean_absolute_difference_as_percent_of_the_mean_size": 9.7, "mean_absolute_difference_in_changes_between_members_as_percent_of_their_mean_size": 11.1}}}, {"quantity": "the reaction energy, in eV", "methods_and_checks": [{"for": ["Hf"], "about": "Plane-wave PAW DFT on slabs in the DFT code, with no zero-point terms. A learned potential proposed the structures, r²SCAN+rVV10 converged them, and any other method is a single point on those. This sort of step missed our check against measurements. Against 4 measured apparent activation energies, of silanes with silica's OH and of water with Al–CH₃, with zero-point terms added, r²SCAN+rVV10 was off by 0.27 eV on average (31% of their mean size), and too low in 2. On the same structures the error was 0.26 eV (30%) in HSE06-D3(BJ), 0.28 eV (33%) in rev-vdW-DF2, 0.48 eV (56%) in RPBE. Of 5 differences over 0.3 eV between those cases, r²SCAN+rVV10 had the right sign in 3, and was off by 0.45 eV (55%) on average. One reference was measured in supercritical CO₂, and one is our slope through two measured rates. No barrier of a metal precursor, or on a nitride, was checked. As a rough test of energies, one molecule's ligand exchanges in r²SCAN+rVV10 released this share of a whole cycle's measured heat, which includes the film's condensation: 72% for Al₂O₃. RPBE has no dispersion term, so can put a state that dispersion binds, as it does a large adsorbed molecule, far too high. The methods' agreement is therefore also counted without it."}, {"for": ["Ti", "Zr"], "about": "Plane-wave PAW DFT on slabs in the DFT code, with no zero-point terms. A learned potential proposed the structures, r²SCAN+rVV10 converged them, and any other method is a single point on those. This sort of step missed our check against measurements. Against 4 measured apparent activation energies, of silanes with silica's OH and of water with Al–CH₃, with zero-point terms added, r²SCAN+rVV10 was off by 0.27 eV on average (31% of their mean size), and too low in 2. On the same structures the error was 0.26 eV (30%) in HSE06-D3(BJ), 0.28 eV (33%) in rev-vdW-DF2, 0.48 eV (56%) in RPBE. Of 5 differences over 0.3 eV between those cases, r²SCAN+rVV10 had the right sign in 3, and was off by 0.45 eV (55%) on average. One reference was measured in supercritical CO₂, and one is our slope through two measured rates. No barrier of a metal precursor, or on a nitride, was checked. As a rough test of energies, one molecule's ligand exchanges in r²SCAN+rVV10 released this share of a whole cycle's measured heat, which includes the film's condensation: 72% for Al₂O₃. RPBE has no dispersion term, so can put a state that dispersion binds, as it does a large adsorbed molecule, far too high. The methods' agreement is therefore also counted without it. A value “on a cluster” is a hybrid's on the slab, corrected to the named method on a cluster that is cut from it, and so isn't independent of that hybrid's."}], "members": [{"member": "Hf", "note": "In RPBE another of its products lies lower.", "r²SCAN+rVV10": -0.05, "HSE06-D3(BJ)": -0.05, "rev-vdW-DF2": -0.04, "RPBE": -0.38, "ωB97M-V": -0.04}, {"member": "Ti", "note": "Its own record lists a doubt.", "r²SCAN+rVV10": 0.01, "CCSD(T) on a cluster": 0.08, "HSE06-D3(BJ)": -0.04, "rev-vdW-DF2": -0.02, "RPBE": -0.39, "ωB97M-V": -0.01}, {"member": "Zr", "note": "In RPBE another of its products lies lower.", "r²SCAN+rVV10": -0.03, "HSE06-D3(BJ)": -0.03, "rev-vdW-DF2": -0.03, "RPBE": -0.38, "ωB97M-V": -0.02}], "agreement": {"margin": 0.03, "all methods but RPBE and CCSD(T) on a cluster": {"on_each_member's_sign": {"agree": 1, "disagree": 0, "too_close_to_tell": 2}, "on_each_pair's_order": {"agree": 0, "disagree": 0, "too_close_to_tell": 3}}, "all methods": {"on_each_member's_sign": {"agree": 1, "disagree": 1, "too_close_to_tell": 1}, "on_each_pair's_order": {"agree": 0, "disagree": 0, "too_close_to_tell": 3}}, "HSE06-D3(BJ) against r²SCAN+rVV10": {"on_each_member's_sign": {"agree": 1, "disagree": 0, "too_close_to_tell": 2}, "on_each_pair's_order": {"agree": 0, "disagree": 0, "too_close_to_tell": 3}, "mean_difference": -0.0167, "mean_absolute_difference_as_percent_of_the_mean_size": null, "mean_absolute_difference_in_changes_between_members_as_percent_of_their_mean_size": 83.3}, "rev-vdW-DF2 against r²SCAN+rVV10": {"on_each_member's_sign": {"agree": 1, "disagree": 0, "too_close_to_tell": 2}, "on_each_pair's_order": {"agree": 0, "disagree": 0, "too_close_to_tell": 3}, "mean_difference": -0.00667, "mean_absolute_difference_as_percent_of_the_mean_size": null, "mean_absolute_difference_in_changes_between_members_as_percent_of_their_mean_size": 66.7}, "ωB97M-V against r²SCAN+rVV10": {"on_each_member's_sign": {"agree": 1, "disagree": 0, "too_close_to_tell": 2}, "on_each_pair's_order": {"agree": 0, "disagree": 0, "too_close_to_tell": 3}, "mean_difference": 0.0, "mean_absolute_difference_as_percent_of_the_mean_size": null, "mean_absolute_difference_in_changes_between_members_as_percent_of_their_mean_size": 50.0}, "RPBE against r²SCAN+rVV10": {"on_each_member's_sign": {"agree": 1, "disagree": 0, "too_close_to_tell": 2}, "on_each_pair's_order": {"agree": 0, "disagree": 0, "too_close_to_tell": 3}, "mean_difference": -0.36, "mean_absolute_difference_as_percent_of_the_mean_size": null, "mean_absolute_difference_in_changes_between_members_as_percent_of_their_mean_size": 116.7}}}]}